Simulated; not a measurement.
{"formula": "ScAl2", "space_group": "Fd-3m", "property": "relaxed structure and ground state", "method": {"name": "PBE+D3", "program": "dft", "in_general": "The crystal is relaxed with density functional theory in a plane-wave PAW code, using PBE+D3, with spin. That is PBE, a GGA functional, with the D3(BJ) correction for dispersion forces. DFT starts from a learned potential's guess (PET-MAD or PET-OMat) where that lies near the starting structure, and from the starting structure too where the guess goes far. A few collinear magnetic orders are tried wherever a moment survives, and the relaxation keeps the starting symmetry unless such an order lowers it. All this is at 0 K, for perfectly ordered crystals, without zero-point energy, spin–orbit coupling or a Hubbard U."}, "structure": {"origin_choice": 2, "cell": {"a": 7.488}, "sites": [["Sc", "8a", 0.125, 0.125, 0.125], ["Al", "16d", 0.5, 0.5, 0.5]], "relaxed_in": "PBE+D3", "starting_structure": "a calculated one from the Materials Project", "before_relaxation": {"space_group": "Fd-3m", "origin_choice": 2, "cell": {"a": 7.555}, "sites": [["Sc", "8a", 0.125, 0.125, 0.125], ["Al", "16d", 0.5, 0.5, 0.5]]}}, "values": {"volume_Å3_per_atom": 17.49, "density_g_per_cm3": 3.13, "formation_energy_eV_per_atom": -0.503, "band_gap_eV": 0.0, "magnetic_order": "none"}, "notes_on_the_results": {"notes": ["Relaxed ScAl₂: space group Fd-3m, 6 atoms in the primitive cell, 17.49 Å³ per atom, 3.13 g/cm³", "Neighbours: Sc has 12 Al at 3.10 Å and 4 Sc at 3.24 Å. Al has 6 Al at 2.65 Å and 6 Sc at 3.10 Å [icosahedron].", "Formation energy: −0.503 eV per atom, from hcp Sc (space group P6_3/mmc) and fcc Al (space group Fm-3m).", "Magnetism: no moments. No lower state came from starting with parallel or opposed spins.", "Band gap (PBE+D3): none, so it is a metal. The density of states at the Fermi level, averaged over about 0.1 eV, is 0.62 per eV per atom."]}, "run_times": {"this_calculation": ["PBE+D3 single point, 12 runs: from 3 s (6 atoms, 7×7×7 k-mesh, light settings) to 8 s (12 atoms, 216 k-points, spin-polarised, light settings) on 4 vCPUs, summing to 62 s.", "PBE+D3 relaxation (6 atoms, 7×7×7 k-mesh, 4 steps): 6 s on 4 vCPUs (Intel Xeon).", "PBE+D3 single point with band energies (6 atoms, 432 k-points, bands at 83 k-points): 6 s on 4 vCPUs (Intel Xeon).", "s-dftd3, D3 dispersion energies at several volumes (6 atoms): 1 s on 4 vCPUs (AMD EPYC).", "Together these used 5.0 vCPU-minutes."]}}